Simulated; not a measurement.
{"formula": "VRuP", "space_group": "P-62m", "property": "Mössbauer parameters", "of": {"nucleus": "99Ru"}, "method": {"name": "r²SCAN", "program": "dft", "known_error": "In our tests its isomer shifts missed 11 measured ones by 0.06 mm/s on average, of a range of 1.9."}, "notes": ["The parameters are for atoms at rest. Velocities are for the γ ray of 89.4 keV. The coupling is eQVzz, for the excited level's tabulated quadrupole moment Q of +231 mb (Stone, IAEA, INDC(NDS)-0833, 2021).", "The hyperfine field rests on the calculated magnetic order, leaves out its orbital and dipolar parts, which can be as large, and isn't given as a value. In our tests on two oxides, with parallel spins, it was 0.9 and 2.9 times the measured one.", "The isomer shift is against Ru metal, from the density at the nucleus by a straight line that is fitted to the measured shifts of 11 sites. Four of those are complex ions, which we calculated in salts of our own choice. We haven't compared this nucleus's calculated couplings with measured ones.", "The gradients are those of the magnetic state, whose order, uneven filling of the orbitals or slight distortion can give a site a gradient or an asymmetry that the structure's symmetry forbids.", "A range runs over a site's atoms, which the magnetic state makes differ.", "The remaining notes are on the crystal's structure and ground state.", "A non-collinear magnetic order, of which none was calculated, may be lower.", "r²SCAN can give a metal moments that are too large, or that the real one lacks, and can choose the wrong order.", "r²SCAN's large moments on V made several metals' volumes over 5% too large in our tests."], "caution": "The crystal's structure or ground state is in some doubt; see the notes after the results.", "values": {"sites": {"Ru": {"isomer_shift_mm_per_s": -0.28, "quadrupole_coupling_mm_per_s": {"from": -0.2, "to": -0.17}, "Vzz_1e21_V_per_m2": {"from": -2.56, "to": -2.25}, "asymmetry": {"from": 0.6, "to": 0.75}, "Vzz_axis": "at right angles to c", "contact_hyperfine_field_T": null}}}, "structure": {"cell": {"a": 6.118, "c": 3.672}, "sites": [["V", "3f", 0.4102, 0, 0], ["Ru", "3g", 0.7455, 0, 0.5], ["P", "1a", 0, 0, 0], ["P", "2d", "1/3", "2/3", 0.5]], "relaxed_in": "r²SCAN", "starting_structure": "a calculated one from the Open Quantum Materials Database"}, "ground_state": {"method": "r²SCAN", "program": "dft", "energy_above_hull_meV_per_atom": 27, "magnetic_order": "antiferromagnetic"}, "notes_on_the_results": {"notes": ["At Ru the calculation gives a contact hyperfine field of size 6.9 to 9.6 T.", "By Löwdin's projections, Ru's d orbitals hold 7.50 electrons, and dxy + dx²−y² − (dxz + dyz)/2 − dz² is +0.01, with z along the axis of Vzz. These counts move charge from anions to cations, so they compare only between sites with like neighbours, and to about 0.03 electron. A positive imbalance makes Vzz more positive, but uneven p orbitals, which aren't counted, often outweigh it.", "The remaining notes are on the crystal's structure and ground state.", "The crystal lies 27 meV per atom above another structure of this formula, one built by analogy with a form of TaRuP, in space group Pnma.", "In its magnetic order, a distortion strains the crystal by up to 0.4% and shifts atoms by up to 0.02 Å, which is averaged out in the structure that is given."]}, "run_times": {"this_property": ["r²SCAN single point with electric field gradients, 2 runs (18 atoms, spin-polarised): 2.0 min (360 k-points) and 3.4 min (810 k-points) on 16 vCPUs (AMD EPYC).", "r²SCAN single point (18 atoms, 360 k-points, spin-polarised): 1.8 min on 16 vCPUs (AMD EPYC).", "Together these used 1.9 vCPU-hours."]}}